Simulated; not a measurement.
{"formula": "ScCuSi", "space_group": "P-62m", "property": "shifts of the vibrations at Γ with pressure", "method": {"name": "harmonic modes at Γ, from force constants by perturbation theory in r²SCAN, in cells with 2% less and more volume, with the shape and atoms relaxed", "program": "The DFT code, with our own scripts for the modes and their slopes", "known_error": "In our only test on a metal, Sb, the slope was nearly twice the measured one, while in 14 insulators without moments, half of 62 measured slopes, all under 10 cm⁻¹ per GPa, were met within 0.4."}, "notes": ["A Grüneisen parameter is −d ln ν/d ln V, and a slope is that times the frequency over the bulk modulus, both at zero pressure and 0 K.", "In our tests, two codes' Grüneisen parameters differed by up to 0.15 for lines above 170 cm⁻¹, and mostly by up to 0.4 for those from 90 to 150, and none under 90 was compared. For a line near 90 cm⁻¹ that pressure softens fast, they were −5.9 and −4.4.", "In our tests on 20 non-magnetic metals in r²SCAN, 1.5 times the k-points along each axis changed the highest line's Grüneisen parameter by 3% or less in 18, and by 10 and 14% in the other two.", "The k-points can move a metal's low modes far: in our tests a denser mesh raised one by half in one metal, and made a large imaginary one real in another."], "caution": "Some of these results are doubtful; see the notes after them.", "structure": {"cell": {"a": 6.382, "c": 3.935}, "sites": [["Sc", "3f", 0.431, 0, 0], ["Cu", "3g", 0.758, 0, 0.5], ["Si", "1a", 0, 0, 0], ["Si", "2d", "1/3", "2/3", 0.5]], "relaxed_in": "r²SCAN", "starting_structure": "a calculated one from the Materials Project"}, "values": {"highest_mode_slope_cm-1_per_GPa": 5.0, "highest_mode_gruneisen_parameter": 1.58, "least_gruneisen_parameter_of_modes_from_50_cm-1": 1.07, "modes": [{"frequency_cm-1": 123, "symmetry": "E″", "allowed_in": "Raman", "gruneisen_parameter": 2.5, "slope_cm-1_per_GPa": 2.6, "kinetic_energy_and_motion": "Cu 99%"}, {"frequency_cm-1": 142, "symmetry": "A2′", "allowed_in": "neither Raman nor infrared", "gruneisen_parameter": 1.9, "slope_cm-1_per_GPa": 2.3, "kinetic_energy_and_motion": "Cu 100%"}, {"frequency_cm-1": 148, "symmetry": "A2″", "allowed_in": "infrared", "gruneisen_parameter": 1.6, "slope_cm-1_per_GPa": 2.0, "kinetic_energy_and_motion": "Cu 43%, Sc 38%, Si 19%"}, {"frequency_cm-1": 152, "symmetry": "E′", "allowed_in": "Raman and infrared", "gruneisen_parameter": 2.1, "slope_cm-1_per_GPa": 2.7, "kinetic_energy_and_motion": "Cu 95%"}, {"frequency_cm-1": 170, "symmetry": "A1′", "allowed_in": "Raman", "gruneisen_parameter": 2.19, "slope_cm-1_per_GPa": 3.1, "kinetic_energy_and_motion": "Sc 56%, Cu 44%"}, {"frequency_cm-1": 187, "symmetry": "E′", "allowed_in": "Raman and infrared", "gruneisen_parameter": 1.99, "slope_cm-1_per_GPa": 3.1, "kinetic_energy_and_motion": "Sc 46%, Cu 45%"}, {"frequency_cm-1": 202, "symmetry": "A1′", "allowed_in": "Raman", "gruneisen_parameter": 2.18, "slope_cm-1_per_GPa": 3.7, "kinetic_energy_and_motion": "Cu 56%, Sc 44%"}, {"frequency_cm-1": 204, "symmetry": "E′", "allowed_in": "Raman and infrared", "gruneisen_parameter": 1.07, "slope_cm-1_per_GPa": 1.8, "kinetic_energy_and_motion": "Sc 65%, Si 29%"}, {"frequency_cm-1": 232, "symmetry": "E″", "allowed_in": "Raman", "gruneisen_parameter": 1.8, "slope_cm-1_per_GPa": 3.5, "kinetic_energy_and_motion": "Sc 99%"}, {"frequency_cm-1": 292, "symmetry": "A2″", "allowed_in": "infrared", "gruneisen_parameter": 2.23, "slope_cm-1_per_GPa": 5.4, "kinetic_energy_and_motion": "Si 89%; stretches Cu–Si"}, {"frequency_cm-1": 300, "symmetry": "A2′", "allowed_in": "neither Raman nor infrared", "gruneisen_parameter": 1.29, "slope_cm-1_per_GPa": 3.2, "kinetic_energy_and_motion": "Sc 100%"}, {"frequency_cm-1": 300, "symmetry": "E′", "allowed_in": "Raman and infrared", "gruneisen_parameter": 1.71, "slope_cm-1_per_GPa": 4.3, "kinetic_energy_and_motion": "Si 78%, Sc 19%; stretches Cu–Si"}, {"frequency_cm-1": 326, "symmetry": "E′", "allowed_in": "Raman and infrared", "gruneisen_parameter": 1.42, "slope_cm-1_per_GPa": 3.9, "kinetic_energy_and_motion": "Si 93%; stretches Cu–Si"}, {"frequency_cm-1": 329, "symmetry": "A1″", "allowed_in": "neither Raman nor infrared", "gruneisen_parameter": 1.38, "slope_cm-1_per_GPa": 3.8, "kinetic_energy_and_motion": "Si 100%"}, {"frequency_cm-1": 348, "symmetry": "E′", "allowed_in": "Raman and infrared", "gruneisen_parameter": 1.69, "slope_cm-1_per_GPa": 4.9, "kinetic_energy_and_motion": "Si 66%, Sc 33%; stretches Cu–Si"}, {"frequency_cm-1": 383, "symmetry": "A2″", "allowed_in": "infrared", "gruneisen_parameter": 1.58, "slope_cm-1_per_GPa": 5.0, "kinetic_energy_and_motion": "Si 71%, Sc 29%"}], "bulk_modulus_GPa": 120, "percent_change_of_axes_for_1_percent_of_volume": {"a": 0.36, "c": 0.27}}, "ground_state": {"method": "r²SCAN", "program": "dft", "energy_above_hull_meV_per_atom": 0, "magnetic_order": "none"}, "notes_on_the_results": {"notes": ["If it's really a metal, free electrons largely hide the infrared lines.", "A separate calculation of its harmonic spectrum, by frozen waves, found no imaginary mode at its own wavevectors."]}, "run_times": {"this_property": ["r²SCAN relaxation in a fixed cell, 5 runs (9 atoms, 832 k-points): from 10 s (1 step) to 28 s (3 steps) on 16 vCPUs (AMD EPYC), summing to 78 s.", "r²SCAN DFPT Γ-point phonons with their ground state, 3 runs (9 atoms, 832 k-points): 11 to 12 min each on 16 vCPUs (AMD EPYC), summing to 35 min.", "Together these used 9.7 vCPU-hours."]}}